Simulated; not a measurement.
{"formula": "Ca5LaPd6", "space_group": "Cmmm", "property": "Bader charges", "method": {"name": "r²SCAN, with Bader's analysis of the density", "program": "our DFT code", "known_error": "In our tests on over 100 crystals, our DFT code's and VASP's mean charges of an element differed by 0.01 e in the median, and by about 0.3 e at most, in perchlorates, where our DFT code's match a calculation with all the electrons."}, "notes": ["Sites are numbered by element in the order of the structure's list, and are given only where an element's atoms differ by 0.05 e or more.", "A Bader charge is not an oxidation state: in a salt it's usually smaller, and in an alloy it also counts how the atoms share the space.", "Our own script averages the atoms' charges, and gives any maximum of the density on a bond between two like atoms of a non-metal or metalloid to those atoms.", "Electrons between the atoms, as in an electride, count as an atom's unless the density has a maximum there."], "values": {"mean_charges_e": {"Ca": 1.34, "La": 1.41, "Pd": -1.35}, "charges_of_unlike_sites_e": {"Pd1": -1.31, "Pd2": -1.37}, "mean_basin_volumes_Å3": {"Ca": 13.7, "La": 21.2, "Pd": 29.3}}, "structure": {"cell": {"a": 5.005, "b": 14.957, "c": 7.103}, "sites": [["Ca", "2a", 0, 0, 0], ["Ca", "4i", 0, 0.3331, 0], ["Ca", "4j", 0, 0.3285, 0.5], ["La", "2d", 0, 0, 0.5], ["Pd", "4l", 0, 0.5, 0.2559], ["Pd", "8n", 0, 0.1636, 0.2486]], "relaxed_in": "r²SCAN", "starting_structure": "a calculated one from the Alexandria database"}, "ground_state": {"method": "r²SCAN", "program": "our DFT code", "energy_above_hull_meV_per_atom": 12, "magnetic_order": "none"}, "run_times": {"this_property": ["Our DFT code, r²SCAN single point with Bader charges (12 atoms, 320 k-points): 50 s on 4 vCPUs (AMD EPYC)."]}}